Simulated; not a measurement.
{"material": "amorphous DyLaO₃ on monolayer MoS₂", "family": "amorphous insulators on monolayer channels", "design": {"channel": "MoS2", "host": "Dy", "guest": "La", "share": 0.5, "nitrogen": 0}, "what": "one cell of amorphous DyLaO₃", "formula": "Dy19La19O57", "method": "Quenched from the melt with the learned potential PET-MAD, which also gave the vibrations, and relaxed with its cell in r²SCAN (our DFT code). The gap with vibrations is from one snapshot, so its difference from the gap at rest is noisy. A gap is at Γ. It passes over one filled level for every 20 anions, and up to as many empty ones that are spread over fewer than ten atoms. The optical permittivity is from r²SCAN in VASP.", "check_against_measurements": {"summary": "This method failed its check, against 20 barriers for holes by photoemission on MoS₂ and WS₂ of one or more layers. A change of insulator was 1.31 eV off (root mean square), where 0.5 was allowed and predicting no change gives 1.28. The values were 1.0 eV off, and the worst, one each of TiO₂ and ZnO, 2.5 eV. Three changes of channel on silica were 0.95 eV off, against 0.57. Six conduction edges by internal photoemission were from 0.4 eV too low to 1.4 eV too high. These figures are from before hydrogen was tethered to the anions in the melt. The channel's gap, which the barrier for electrons subtracts, is unchecked, as are the density, the permittivity and the bonds.", "properties": {}}, "known_limit": "Where our DFT code holds a lanthanide's 4f shell in the core, it uses pslibrary's PAW files with an added f projector. That projector was set by agreement with VASP, so a repeat in VASP isn't wholly independent.", "caveats": ["The learned potential treated Dy as Y. DFT has Dy with its 4f shell in the core, so the edges leave out any 4f levels.", "By our own rule, a cell is partly crystallised if its cations' strongest Bragg peak is over half a perfect crystal's. Glassy ones have 0.15 to 0.4 of it, and some lie between.", "The hybrid's gaps of these glasses can miss those of real films by about 2 eV either way. Silica's is 9.9 eV against a measured 8.9 (Afanas'ev and Stesmans, 2000)."], "quench_ps": 13.8, "partly_crystallised": false, "density_g_cm3": 6.826, "optical_permittivity_zz": 3.952, "gap_ev": {"r2scan": 3.741, "hse06": 4.725, "dielectric_dependent_pbe0": 5.485, "dielectric_dependent_pbe0_with_vibrations": 5.335}, "cations": {"Dy": {"anions_around": 5.526, "median_bond_angstrom": 2.258}, "La": {"anions_around": 6.316, "median_bond_angstrom": 2.464}}, "largest_force_left_ev_angstrom": 0.023, "structure_from_learned_potential": {"lattice_angstrom": [[11.743, 0.0, 0.0], [0.0, 11.743, 0.0], [0.0, 0.0, 11.743]], "sites_fractional": [["O", 0.4728, 0.7457, 0.7187], ["La", 0.3824, 0.3315, 0.476], ["La", 0.2277, 0.0622, 0.3056], ["O", 0.7376, 0.6576, 0.781], ["Dy", 0.207, 0.3625, 0.204], ["Dy", 0.3715, 0.5848, 0.698], ["O", 0.8787, 0.5111, 0.1253], ["O", 0.0001, 0.8506, 0.7203], ["O", 0.4702, 0.5189, 0.8505], ["O", 0.4425, 0.1413, 0.4174], ["Dy", 0.5611, 0.3799, 0.749], ["O", 0.6006, 0.7247, 0.2526], ["La", 0.7542, 0.9413, 0.0987], ["O", 0.2553, 0.976, 0.9523], ["La", 0.6574, 0.5029, 0.4697], ["Dy", 0.7624, 0.6511, 0.1767], ["Dy", 0.9851, 0.1327, 0.0744], ["O", 0.3798, 0.0327, 0.1693], ["Dy", 0.8683, 0.5201, 0.744], ["O", 0.0948, 0.1656, 0.9198], ["La", 0.4004, 0.8757, 0.8625], ["Dy", 0.901, 0.6866, 0.4733], ["O", 0.4997, 0.2495, 0.6296], ["O", 0.4262, 0.7278, 0.0153], ["O", 0.9086, 0.2797, 0.1782], ["O", 0.7033, 0.691, 0.5143], ["O", 0.9786, 0.9204, 0.9665], ["O", 0.723, 0.4214, 0.6538], ["La", 0.3527, 0.1415, 0.7095], ["O", 0.5713, 0.9351, 0.9912], ["Dy", 0.9761, 0.9143, 0.3197], ["O", 0.2571, 0.6894, 0.5913], ["O", 0.1342, 0.6663, 0.0916], ["O", 0.773, 0.1148, 0.4681], ["O", 0.033, 0.1133, 0.6656], ["O", 0.7433, 0.1409, 0.6884], ["O", 0.6307, 0.2845, 0.8903], ["O", 0.1578, 0.4158, 0.0181], ["La", 0.2888, 0.5767, 0.9767], ["La", 0.5927, 0.0861, 0.5524], ["Dy", 0.1121, 0.6882, 0.7237], ["Dy", 0.0941, 0.2235, 0.5228], ["O", 0.7565, 0.9056, 0.752], ["O", 0.3154, 0.2579, 0.8523], ["O", 0.5641, 0.8901, 0.5205], ["La", 0.8835, 0.9941, 0.6128], ["O", 0.1257, 0.9163, 0.202], ["Dy", 0.012, 0.5331, 0.0069], ["La", 0.2888, 0.1609, 0.0195], ["O", 0.2383, 0.2753, 0.6195], ["O", 0.6486, 0.5241, 0.0674], ["O", 0.5226, 0.4162, 0.3621], ["O", 0.8096, 0.3403, 0.4095], ["O", 0.8517, 0.8688, 0.4691], ["O", 0.3847, 0.277, 0.1688], ["La", 0.1218, 0.3339, 0.8055], ["Dy", 0.5067, 0.1429, 0.2425], ["O", 0.8231, 0.8168, 0.2438], ["O", 0.2098, 0.525, 0.7867], ["O", 0.9222, 0.4095, 0.8891], ["Dy", 0.1343, 0.8435, 0.0322], ["O", 0.1517, 0.1778, 0.1598], ["O", 0.2156, 0.2671, 0.3777], ["O", 0.4792, 0.4825, 0.5951], ["La", 0.1909, 0.6648, 0.2885], ["Dy", 0.8203, 0.2765, 0.5866], ["La", 0.1076, 0.997, 0.8022], ["O", 0.6483, 0.2588, 0.1912], ["La", 0.4601, 0.8482, 0.1768], ["O", 0.6241, 0.9888, 0.2597], ["O", 0.2779, 0.9539, 0.688], ["O", 0.9698, 0.6085, 0.6215], ["La", 0.7684, 0.3371, 0.0245], ["O", 0.5111, 0.0213, 0.7414], ["Dy", 0.9235, 0.4349, 0.2883], ["O", 0.8882, 0.0442, 0.2138], ["La", 0.5033, 0.4356, 0.1749], ["O", 0.0658, 0.0542, 0.424], ["O", 0.2227, 0.755, 0.8722], ["O", 0.0991, 0.4847, 0.2963], ["O", 0.9778, 0.6427, 0.8597], ["La", 0.6637, 0.083, 0.8585], ["Dy", 0.6825, 0.8412, 0.3763], ["La", 0.6001, 0.6548, 0.933], ["Dy", 0.6459, 0.7834, 0.6617], ["O", 0.8139, 0.5739, 0.3481], ["Dy", 0.7896, 0.1837, 0.2938], ["O", 0.9834, 0.3435, 0.6281], ["O", 0.335, 0.8273, 0.3412], ["O", 0.8058, 0.1288, 0.0002], ["O", 0.044, 0.7438, 0.3756], ["Dy", 0.8709, 0.7955, 0.8579], ["O", 0.3236, 0.5192, 0.1811], ["La", 0.3578, 0.8441, 0.5388], ["O", 0.7643, 0.7534, 0.0136]]}, "structure_after_r2scan": {"lattice_angstrom": [[11.78, -0.217, 0.143], [-0.217, 11.739, -0.092], [0.143, -0.092, 11.685]], "sites_fractional": [["O", 0.4733, 0.7403, 0.7236], ["La", 0.383, 0.326, 0.4793], ["La", 0.2305, 0.0642, 0.3017], ["O", 0.733, 0.6637, 0.7815], ["Dy", 0.202, 0.3655, 0.2078], ["Dy", 0.3675, 0.5811, 0.7026], ["O", 0.8777, 0.5115, 0.1245], ["O", 0.0006, 0.8445, 0.7142], ["O", 0.4588, 0.5232, 0.8613], ["O", 0.4371, 0.1358, 0.4129], ["Dy", 0.536, 0.3676, 0.7707], ["O", 0.6009, 0.7291, 0.2438], ["La", 0.7603, 0.9415, 0.0962], ["O", 0.2576, 0.9818, 0.9477], ["La", 0.6539, 0.4998, 0.482], ["Dy", 0.7634, 0.6513, 0.1746], ["Dy", 0.9896, 0.1422, 0.0701], ["O", 0.3861, 0.037, 0.1606], ["Dy", 0.8545, 0.5224, 0.7515], ["O", 0.1142, 0.1711, 0.9111], ["La", 0.3991, 0.8755, 0.8614], ["Dy", 0.8949, 0.689, 0.4805], ["O", 0.4995, 0.2426, 0.6259], ["O", 0.4159, 0.7329, 0.0188], ["O", 0.9149, 0.2825, 0.1774], ["O", 0.6959, 0.6928, 0.5148], ["O", 0.9825, 0.9202, 0.9657], ["O", 0.7163, 0.4197, 0.6584], ["La", 0.351, 0.1383, 0.7114], ["O", 0.5784, 0.9241, 0.9862], ["Dy", 0.9764, 0.9142, 0.3188], ["O", 0.2583, 0.6805, 0.5933], ["O", 0.1294, 0.6677, 0.0886], ["O", 0.7798, 0.1155, 0.4659], ["O", 0.0412, 0.1126, 0.6709], ["O", 0.7449, 0.1361, 0.6843], ["O", 0.6451, 0.2862, 0.8876], ["O", 0.153, 0.4127, 0.0233], ["La", 0.2844, 0.5757, 0.9785], ["La", 0.5926, 0.084, 0.5464], ["Dy", 0.1086, 0.6817, 0.7218], ["Dy", 0.0942, 0.2202, 0.5218], ["O", 0.7608, 0.9079, 0.7544], ["O", 0.3899, 0.2585, 0.8556], ["O", 0.5649, 0.8878, 0.5201], ["La", 0.8857, 0.9994, 0.6118], ["O", 0.1326, 0.9041, 0.2063], ["Dy", 0.0126, 0.5317, 0.0049], ["La", 0.2981, 0.1693, 0.0159], ["O", 0.2362, 0.2726, 0.6263], ["O", 0.6477, 0.5279, 0.0647], ["O", 0.5213, 0.4203, 0.3646], ["O", 0.804, 0.3408, 0.4085], ["O", 0.848, 0.8696, 0.4698], ["O", 0.3869, 0.2814, 0.1722], ["La", 0.0997, 0.3314, 0.7958], ["Dy", 0.5094, 0.1492, 0.2406], ["O", 0.8248, 0.8197, 0.2417], ["O", 0.1983, 0.5209, 0.7886], ["O", 0.9239, 0.4065, 0.8838], ["Dy", 0.135, 0.8447, 0.0294], ["O", 0.1553, 0.1762, 0.1577], ["O", 0.2155, 0.2675, 0.3786], ["O", 0.4728, 0.4746, 0.6045], ["La", 0.1846, 0.6749, 0.2848], ["Dy", 0.813, 0.2802, 0.585], ["La", 0.111, 0.9902, 0.7983], ["O", 0.6559, 0.2606, 0.1908], ["La", 0.4615, 0.8518, 0.1759], ["O", 0.6328, 0.0002, 0.264], ["O", 0.2786, 0.9478, 0.6831], ["O", 0.9594, 0.6012, 0.6237], ["La", 0.7668, 0.3371, 0.0286], ["O", 0.511, 0.0178, 0.7378], ["Dy", 0.9186, 0.4397, 0.2898], ["O", 0.9005, 0.0466, 0.2091], ["La", 0.4985, 0.4482, 0.1791], ["O", 0.066, 0.0524, 0.4248], ["O", 0.2177, 0.7562, 0.8678], ["O", 0.0948, 0.4861, 0.2987], ["O", 0.9715, 0.6421, 0.8618], ["La", 0.6648, 0.0833, 0.8555], ["Dy", 0.6832, 0.8402, 0.3744], ["La", 0.5959, 0.6648, 0.9378], ["Dy", 0.644, 0.7883, 0.6637], ["O", 0.8111, 0.5787, 0.3491], ["Dy", 0.7915, 0.1795, 0.2901], ["O", 0.9814, 0.3347, 0.6225], ["O", 0.3346, 0.8242, 0.34], ["O", 0.8097, 0.1274, 0.999], ["O", 0.038, 0.7464, 0.3804], ["Dy", 0.8716, 0.7958, 0.8548], ["O", 0.3189, 0.5223, 0.1814], ["La", 0.3591, 0.837, 0.5373], ["O", 0.7671, 0.7539, 0.0141]]}, "run_times": ["r²SCAN and HSE06 on the channel in our DFT code, 2 runs (3 to 12 atoms): 8 to 30 s each on 16 vCPUs (AMD EPYC, Intel Xeon).", "melt, quench and vibrations of the glass with PET-MAD, 6 runs (95 atoms): 1,650 to 1,878 s each on 4 vCPUs (AMD EPYC).", "r²SCAN relaxation of the glass in our DFT code, 6 runs (95 atoms): 185 to 616 s each on 16 vCPUs (AMD EPYC, Intel Xeon).", "levels of the glass in our DFT code, once with HSE06 and twice with dielectric-dependent PBE0, 6 runs (95 atoms): 263 to 731 s each on 16 vCPUs (AMD EPYC, Intel Xeon).", "melt and quench of the film with PET-MAD, 16 runs (117 atoms): 627 to 2,096 s each on 4 vCPUs (AMD EPYC, Intel Xeon).", "relaxation of the sheet on the film with PET-MAD and D3, 16 runs (153 atoms): 317 to 634 s each on 4 vCPUs (AMD EPYC).", "r²SCAN+rVV10 relaxation of the stack in our DFT code, 16 runs (153 atoms): 85 to 170 s each on 16 vCPUs (AMD EPYC)."]}